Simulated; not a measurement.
{"formula": "InSb", "space_group": "F-43m", "property": "the electronic and static permittivities, Born charges and optical vibrations at Γ", "method": {"name": "the dielectric response, starting from the crystal as relaxed in HSEsol", "program": "our DFT code", "run_in": "HSEsol", "as_run": ["Our DFT code calculated the response to a field and the vibrations at Γ by perturbation theory in HSEsol, for the relaxed crystal."], "by_quantity": ["birefringence: HSEsol, of the electrons alone, at long wavelengths; in size", "refractive index: HSEsol, of the electrons alone, at long wavelengths"], "in_general": "Perturbation theory gives the electronic permittivity and, except in most magnets, the Born charges. Where it can't take the ground state's functional, another stands in. Harmonic vibrations give the ions' part. Against measurements, r²SCAN's electronic permittivity was typically 5% off (HSE06's 2%), at worst 31% high or 66% low, and the top frequency 3%. Across 120 crystals, r²SCAN's static permittivity was typically 4% off below 20, and 21% above. Our DFT code gives the electrons' response and force constants. A repeat uses VASP. Our own scripts take slopes where runs give only forces or Berry phases, impose symmetry and sum rules, find the modes, and apply Gonze and Lee's formulas."}, "notes": ["Our DFT code calculated the response to a field and the vibrations at Γ by perturbation theory in HSEsol, for the relaxed crystal."], "values": {"electronic_permittivity": 13.96, "static_permittivity": 15.8, "refractive_index": 3.736, "birefringence": 0, "lowest_optical_vibration_at_Γ_in_cm⁻¹": 183, "highest_vibration_at_Γ_without_the_longitudinal_shift_in_cm⁻¹": 183, "highest_vibration_at_Γ_with_the_longitudinal_shift_in_cm⁻¹": 194}, "structure": {"cell": {"a": 6.475}, "sites": [["In", "4a", 0, 0, 0], ["Sb", "4c", 0.25, 0.25, 0.25]], "relaxed_in": "HSEsol", "starting_structure": "a measured one from the Crystallography Open Database"}, "notes_on_the_results": {"notes": ["Electronic permittivity ε∞, with the ions held: 13.96. Well below the gap and above the vibrations, the mean gives a refractive index of 3.736.", "Born charges in e, as means over directions: In +2.22, Sb −2.22.", "Static permittivity, with the ions free and the cell held: 15.8. The ions' part comes from the vibration at 183 cm⁻¹, whose kinetic energy is 51% In and 49% Sb.", "Optical vibrations at Γ, without the longitudinal shift, in cm⁻¹: 183* (×3). Those marked * are infrared-active. With the field that a long polar wave brings, the highest frequency in any direction is 194 cm⁻¹."]}, "run_times": {"this_calculation": ["Our DFT code, HSEsol DFPT Γ-point phonons with their ground state (2 atoms, 8×8×8 k-mesh): 97 s on 32 vCPUs (AMD EPYC).", "Our DFT code, HSEsol single point (2 atoms, 5×5×5 k-mesh): 5 s on 16 vCPUs (Intel Xeon).", "Our DFT code, HSEsol DFPT permittivity and Born charges with their ground state (2 atoms, 5×5×5 k-mesh, 8×8×8 non-uniform k-mesh for the field's response in a reduced basis, 3×3×3 k-mesh for the exact exchange in that response): 49 s on 16 vCPUs (Intel Xeon).", "Together these used 66 vCPU-minutes."]}}